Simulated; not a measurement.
{"material": "amorphous Ge₀.₉Ga₀.₁O₁.₉₅ on monolayer WSe₂", "family": "amorphous insulators on monolayer channels", "design": {"channel": "WSe2", "host": "Ge", "guest": "Ga", "share": 0.1, "nitrogen": 0}, "what": "one cell of amorphous Ge₀.₉Ga₀.₁O₁.₉₅", "formula": "Ga4Ge35O76", "method": "Quenched from the melt with the learned potential PET-MAD, which also gave the vibrations, and relaxed with its cell in r²SCAN (our DFT code). The gap with vibrations is from one snapshot, so its difference from the gap at rest is noisy. A gap is at Γ. It passes over one filled level for every 20 anions, and up to as many empty ones that are spread over fewer than ten atoms. The optical permittivity is from r²SCAN in VASP.", "check_against_measurements": {"summary": "This method failed its check, against 20 barriers for holes by photoemission on MoS₂ and WS₂ of one or more layers. A change of insulator was 1.31 eV off (root mean square), where 0.5 was allowed and predicting no change gives 1.28. The values were 1.0 eV off, and the worst, one each of TiO₂ and ZnO, 2.5 eV. Three changes of channel on silica were 0.95 eV off, against 0.57. Six conduction edges by internal photoemission were from 0.4 eV too low to 1.4 eV too high. These figures are from before hydrogen was tethered to the anions in the melt. The channel's gap, which the barrier for electrons subtracts, is unchecked, as are the density, the permittivity and the bonds.", "properties": {}}, "caveats": ["By our own rule, a cell is partly crystallised if its cations' strongest Bragg peak is over half a perfect crystal's. Glassy ones have 0.15 to 0.4 of it, and some lie between.", "The hybrid's gaps of these glasses can miss those of real films by about 2 eV either way. Silica's is 9.9 eV against a measured 8.9 (Afanas'ev and Stesmans, 2000)."], "quench_ps": 14.4, "partly_crystallised": false, "density_g_cm3": 3.537, "optical_permittivity_zz": 2.515, "gap_ev": {"r2scan": 3.587, "hse06": 4.774, "dielectric_dependent_pbe0": 7.094, "dielectric_dependent_pbe0_with_vibrations": 6.702}, "cations": {"Ga": {"anions_around": 4.5, "median_bond_angstrom": 1.922}, "Ge": {"anions_around": 4.143, "median_bond_angstrom": 1.75}}, "largest_force_left_ev_angstrom": 0.025, "structure_from_learned_potential": {"lattice_angstrom": [[12.331, 0.0, 0.0], [0.0, 12.331, 0.0], [0.0, 0.0, 12.331]], "sites_fractional": [["Ge", 0.6381, 0.3861, 0.0968], ["Ge", 0.4657, 0.7144, 0.5341], ["Ge", 0.2839, 0.264, 0.8915], ["Ga", 0.8385, 0.607, 0.4533], ["Ge", 0.97, 0.0655, 0.2647], ["O", 0.3657, 0.7343, 0.63], ["O", 0.4208, 0.2778, 0.3364], ["O", 0.1715, 0.6883, 0.5048], ["Ge", 0.1613, 0.6853, 0.8631], ["O", 0.3519, 0.8885, 0.2584], ["O", 0.796, 0.0165, 0.0175], ["O", 0.7655, 0.507, 0.3479], ["Ge", 0.6629, 0.9789, 0.0473], ["O", 0.5984, 0.8472, 0.8054], ["O", 0.382, 0.1869, 0.9611], ["O", 0.0106, 0.0942, 0.9595], ["O", 0.6331, 0.011, 0.1812], ["O", 0.4748, 0.7138, 0.1747], ["O", 0.7204, 0.5432, 0.5384], ["Ga", 0.6724, 0.7334, 0.8513], ["O", 0.0257, 0.6755, 0.9003], ["Ge", 0.7584, 0.1569, 0.3717], ["Ga", 0.4555, 0.3021, 0.4912], ["Ge", 0.3236, 0.0008, 0.3433], ["O", 0.3994, 0.3908, 0.6076], ["O", 0.2555, 0.7683, 0.9297], ["Ge", 0.6282, 0.5197, 0.4254], ["O", 0.1908, 0.1745, 0.8345], ["O", 0.9615, 0.4162, 0.268], ["Ge", 0.0455, 0.3057, 0.2944], ["O", 0.8933, 0.0348, 0.689], ["Ge", 0.0698, 0.2382, 0.5655], ["Ge", 0.8353, 0.1441, 0.6219], ["O", 0.6015, 0.4089, 0.6682], ["O", 0.3914, 0.9485, 0.8222], ["O", 0.2948, 0.2814, 0.4926], ["O", 0.6871, 0.6315, 0.7457], ["Ge", 0.8204, 0.3947, 0.2768], ["O", 0.5845, 0.8487, 0.3203], ["Ge", 0.4525, 0.7932, 0.2922], ["O", 0.3936, 0.3403, 0.1377], ["Ge", 0.25, 0.4038, 0.5786], ["O", 0.4904, 0.5173, 0.7978], ["Ge", 0.4507, 0.2253, 0.0766], ["Ge", 0.6235, 0.5464, 0.6597], ["O", 0.7312, 0.1995, 0.6978], ["O", 0.5488, 0.2055, 0.5468], ["O", 0.6275, 0.178, 0.3231], ["O", 0.6447, 0.8362, 0.0501], ["Ge", 0.9352, 0.9926, 0.0266], ["Ge", 0.9936, 0.9343, 0.6941], ["O", 0.7771, 0.0999, 0.4989], ["O", 0.1822, 0.3486, 0.2621], ["O", 0.9256, 0.8206, 0.744], ["O", 0.3531, 0.4981, 0.2884], ["O", 0.2089, 0.5541, 0.8802], ["Ge", 0.5907, 0.1794, 0.6789], ["O", 0.1854, 0.4602, 0.4602], ["O", 0.195, 0.5292, 0.1091], ["O", 0.2204, 0.9902, 0.973], ["O", 0.5495, 0.677, 0.951], ["O", 0.7934, 0.7454, 0.4243], ["O", 0.3944, 0.52, 0.0126], ["O", 0.8006, 0.7291, 0.9187], ["O", 0.9853, 0.9763, 0.1583], ["O", 0.2518, 0.5278, 0.6551], ["O", 0.5809, 0.0341, 0.9452], ["O", 0.563, 0.0437, 0.7086], ["Ge", 0.1286, 0.0581, 0.8873], ["Ge", 0.2571, 0.4832, 0.9907], ["Ge", 0.3173, 0.8959, 0.9314], ["O", 0.0757, 0.2581, 0.4228], ["O", 0.6238, 0.4672, 0.9817], ["O", 0.7725, 0.3785, 0.1446], ["O", 0.4017, 0.7259, 0.407], ["O", 0.5864, 0.7911, 0.5363], ["O", 0.124, 0.1081, 0.5757], ["Ge", 0.1091, 0.5789, 0.4417], ["Ge", 0.5342, 0.9692, 0.824], ["Ge", 0.5162, 0.7762, 0.0547], ["Ge", 0.4675, 0.3819, 0.7374], ["O", 0.8141, 0.2883, 0.3695], ["O", 0.46, 0.0382, 0.3713], ["O", 0.2175, 0.3476, 0.986], ["O", 0.5913, 0.2563, 0.0648], ["O", 0.5155, 0.2522, 0.7754], ["O", 0.9733, 0.567, 0.4778], ["O", 0.2452, 0.1114, 0.3018], ["O", 0.0317, 0.0146, 0.3788], ["O", 0.5205, 0.5826, 0.5601], ["O", 0.976, 0.8741, 0.9653], ["O", 0.4423, 0.1178, 0.1667], ["Ge", 0.1175, 0.995, 0.4891], ["Ge", 0.5091, 0.5383, 0.9361], ["Ga", 0.2703, 0.2471, 0.3504], ["Ge", 0.9259, 0.7739, 0.8791], ["O", 0.6012, 0.641, 0.3603], ["O", 0.9336, 0.2452, 0.6023], ["O", 0.0496, 0.8992, 0.5686], ["O", 0.0114, 0.1945, 0.2168], ["O", 0.4206, 0.875, 0.0277], ["O", 0.83, 0.0739, 0.2833], ["O", 0.5738, 0.4479, 0.2076], ["Ge", 0.5412, 0.0826, 0.262], ["Ge", 0.219, 0.4948, 0.2423], ["O", 0.1415, 0.3322, 0.6416], ["O", 0.537, 0.4157, 0.4079], ["Ge", 0.6549, 0.7656, 0.412], ["O", 0.1011, 0.9711, 0.7792], ["Ge", 0.2399, 0.6649, 0.6273], ["Ge", 0.4512, 0.3976, 0.2603], ["O", 0.34, 0.3644, 0.8103], ["O", 0.2481, 0.9508, 0.4548], ["O", 0.1291, 0.5868, 0.3008], ["O", 0.1628, 0.726, 0.7276]]}, "structure_after_r2scan": {"lattice_angstrom": [[11.945, 0.074, -0.228], [0.074, 12.821, 0.032], [-0.228, 0.032, 12.378]], "sites_fractional": [["Ge", 0.6382, 0.3857, 0.0944], ["Ge", 0.4643, 0.7046, 0.5205], ["Ge", 0.2694, 0.2775, 0.8685], ["Ga", 0.8476, 0.5953, 0.447], ["Ge", 0.9742, 0.0659, 0.2664], ["O", 0.3781, 0.7092, 0.6288], ["O", 0.4142, 0.279, 0.3469], ["O", 0.1761, 0.6686, 0.5124], ["Ge", 0.1646, 0.6998, 0.8668], ["O", 0.3466, 0.8972, 0.2578], ["O", 0.7906, 0.0122, 0.0233], ["O", 0.767, 0.4991, 0.3473], ["Ge", 0.6548, 0.9736, 0.0466], ["O", 0.5907, 0.86, 0.8019], ["O", 0.3731, 0.2092, 0.9457], ["O", 0.9973, 0.0886, 0.9592], ["O", 0.6224, 0.0008, 0.1792], ["O", 0.462, 0.7215, 0.1669], ["O", 0.7289, 0.5413, 0.5352], ["Ga", 0.6576, 0.7423, 0.8434], ["O", 0.0253, 0.6802, 0.8951], ["Ge", 0.7571, 0.1587, 0.3663], ["Ga", 0.4609, 0.3093, 0.4962], ["Ge", 0.3269, 0.0045, 0.3464], ["O", 0.416, 0.4102, 0.6027], ["O", 0.2274, 0.801, 0.9382], ["Ge", 0.6261, 0.5189, 0.4198], ["O", 0.1615, 0.1907, 0.8384], ["O", 0.9632, 0.408, 0.2741], ["Ge", 0.0475, 0.299, 0.2945], ["O", 0.8982, 0.031, 0.6788], ["Ge", 0.0734, 0.232, 0.5656], ["Ge", 0.8343, 0.1374, 0.6153], ["O", 0.6171, 0.4273, 0.6901], ["O", 0.3763, 0.9553, 0.8181], ["O", 0.3054, 0.2711, 0.5193], ["O", 0.6528, 0.6488, 0.7348], ["Ge", 0.818, 0.3885, 0.2794], ["O", 0.5862, 0.839, 0.3142], ["Ge", 0.4459, 0.7973, 0.2851], ["O", 0.3825, 0.3371, 0.1411], ["Ge", 0.2582, 0.3928, 0.605], ["O", 0.4609, 0.4975, 0.8211], ["Ge", 0.4407, 0.235, 0.0682], ["Ge", 0.6321, 0.5523, 0.6462], ["O", 0.7396, 0.1842, 0.706], ["O", 0.5604, 0.2185, 0.5551], ["O", 0.6259, 0.1822, 0.304], ["O", 0.6431, 0.835, 0.0453], ["Ge", 0.9337, 0.9876, 0.0302], ["Ge", 0.0033, 0.9369, 0.6963], ["O", 0.7655, 0.1007, 0.4934], ["O", 0.1852, 0.3436, 0.2679], ["O", 0.9328, 0.8294, 0.7458], ["O", 0.358, 0.4918, 0.2887], ["O", 0.2393, 0.5873, 0.8989], ["Ge", 0.5932, 0.1826, 0.6874], ["O", 0.2053, 0.448, 0.4749], ["O", 0.1865, 0.516, 0.1129], ["O", 0.226, 0.0155, 0.9797], ["O", 0.5389, 0.6804, 0.9453], ["O", 0.8014, 0.7286, 0.4169], ["O", 0.4054, 0.5188, 0.0362], ["O", 0.7951, 0.7306, 0.9038], ["O", 0.9927, 0.9794, 0.1618], ["O", 0.2414, 0.5175, 0.6755], ["O", 0.5724, 0.0347, 0.9444], ["O", 0.5447, 0.057, 0.7118], ["Ge", 0.1223, 0.0707, 0.892], ["Ge", 0.2635, 0.4949, 0.9989], ["Ge", 0.3075, 0.9125, 0.9322], ["O", 0.0926, 0.2512, 0.4226], ["O", 0.6344, 0.4818, 0.9931], ["O", 0.7764, 0.3693, 0.1449], ["O", 0.3941, 0.7272, 0.3954], ["O", 0.5904, 0.7747, 0.5255], ["O", 0.133, 0.1075, 0.5802], ["Ge", 0.1201, 0.5578, 0.4513], ["Ge", 0.5226, 0.9768, 0.8217], ["Ge", 0.511, 0.7778, 0.0497], ["Ge", 0.4785, 0.3865, 0.7365], ["O", 0.8167, 0.2835, 0.3695], ["O", 0.469, 0.0404, 0.3631], ["O", 0.2185, 0.3746, 0.9525], ["O", 0.5825, 0.2684, 0.0486], ["O", 0.5343, 0.266, 0.7825], ["O", 0.9805, 0.5453, 0.4846], ["O", 0.2452, 0.1146, 0.315], ["O", 0.0321, 0.0172, 0.3865], ["O", 0.5257, 0.5754, 0.5374], ["O", 0.9705, 0.8699, 0.9739], ["O", 0.4373, 0.1253, 0.1512], ["Ge", 0.1273, 0.9975, 0.4957], ["Ge", 0.5095, 0.5412, 0.9455], ["Ga", 0.2641, 0.243, 0.377], ["Ge", 0.924, 0.7793, 0.8778], ["O", 0.6015, 0.6335, 0.3474], ["O", 0.9306, 0.2342, 0.5863], ["O", 0.0664, 0.9028, 0.5761], ["O", 0.0136, 0.1905, 0.219], ["O", 0.4202, 0.8813, 0.0222], ["O", 0.8301, 0.0768, 0.2815], ["O", 0.5757, 0.432, 0.2105], ["Ge", 0.5375, 0.0859, 0.2495], ["Ge", 0.218, 0.4829, 0.2464], ["O", 0.1304, 0.3304, 0.6424], ["O", 0.547, 0.4082, 0.407], ["Ge", 0.6584, 0.7518, 0.4019], ["O", 0.1079, 0.9784, 0.7887], ["Ge", 0.2458, 0.6476, 0.6379], ["Ge", 0.4502, 0.387, 0.2637], ["O", 0.3264, 0.3341, 0.7542], ["O", 0.2608, 0.9543, 0.4607], ["O", 0.1302, 0.5693, 0.3105], ["O", 0.1792, 0.7263, 0.7303]]}, "run_times": ["r²SCAN and HSE06 on the channel in our DFT code, 2 runs (3 to 12 atoms): 24 to 45 s each on 16 vCPUs (AMD EPYC, Intel Xeon).", "melt, quench and vibrations of the glass with PET-MAD, 6 runs (115 atoms): 2,161 to 2,364 s each on 4 vCPUs (AMD EPYC).", "r²SCAN relaxation of the glass in our DFT code, 6 runs (115 atoms): 174 to 769 s each on 16 vCPUs (AMD EPYC, Intel Xeon).", "levels of the glass in our DFT code, once with HSE06 and twice with dielectric-dependent PBE0, 6 runs (115 atoms): 509 to 985 s each on 16 vCPUs (AMD EPYC, Intel Xeon).", "melt and quench of the film with PET-MAD, 16 runs (142 atoms): 1,406 to 2,376 s each on 4 vCPUs (AMD EPYC, Intel Xeon).", "relaxation of the sheet on the film with PET-MAD and D3, 16 runs (178 atoms): 425 to 786 s each on 4 vCPUs (AMD EPYC).", "r²SCAN+rVV10 relaxation of the stack in our DFT code, 16 runs (178 atoms): 83 to 462 s each on 16 vCPUs (AMD EPYC, Intel Xeon)."]}